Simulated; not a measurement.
{"formula": "Sr2AuZnN", "space_group": "P2_1/m", "property": "orbital make-up of the electronic states", "method": {"name": "r²SCAN, with Löwdin's projections of the states", "program": "our DFT code", "known_error": "In our tests on 61 crystals, our DFT code and VASP agreed within 0.05 eV on a centre and 1 point on a share nine times in ten, but another choice of orbitals often changes a share by 10 to 60% of itself, and typically moves a centre by 0.1 eV, or by 0.3 for an early metal's d and 0.7 for a metal's p."}, "notes": ["Our DFT code projects the states on free atoms' orbitals, made orthogonal by Löwdin's method, and our own script averages over energy, so counts and shares are approximate.", "A shell's centre is the mean energy of the middle 80% of its filled states, over all its element's atoms, and its marks are the means around their 10% and 90% points. Its count includes its share of the bonds, so a formally empty shell has one too.", "What a shell has below the lowest energy that is counted, as in the 2s bands of N, O and F, is left out, so its count can be short.", "In our tests against measurement (in arXiv:1505.05245 and arXiv:2007.11150), r²SCAN put the d states of Zn and Cd 1.6 to 3.2 eV too high.", "Energies are from the Fermi level, and states are counted down to −12 eV, or −17 for Zn 3d. A shell may have gaps between its marks, so its centre is a mean and needn't be a level. Weight in a distant band can pull a mark far out, and the centre too.", "Densities of states are of both spins, and are converged to about 5%, except beside narrow peaks and in dips. Those at the Fermi level are averaged over about 0.1 eV, so beside a steep edge they take in its tail.", "The empty d shell of Sr is projected on for the shares, and not for the counts.", "The d shell of Sr is wide enough to take in part of the neighbours' states, so its weight at the Fermi level can be too high.", "These states are calculated without spin–orbit coupling, which would split Au 5d."], "caution": "Some of these results are doubtful; see the notes after them.", "structure": {"cell": {"a": 7.187, "b": 4.013, "c": 8.534, "beta": 108.4}, "sites": [["Sr", "2e", 0.1781, 0.25, 0.3768], ["Sr", "2e", 0.1954, 0.25, 0.9616], ["Au", "2e", 0.6864, 0.25, 0.303], ["Zn", "2e", 0.5455, 0.25, 0.7428], ["N", "2e", 0.8247, 0.25, 0.8316]], "relaxed_in": "r²SCAN", "starting_structure": "a calculated one from the Alexandria database"}, "values": {"filled_shells": {"Au 5d": {"electrons_per_atom": 9.8, "centre_eV": -4.64, "lower_mark_eV": -5.3, "upper_mark_eV": -4.3}, "Zn 3d": {"electrons_per_atom": 10.0, "centre_eV": -7.44, "lower_mark_eV": -7.6, "upper_mark_eV": -6.9}, "N 2p": {"electrons_per_atom": 4.8, "centre_eV": -2.34, "lower_mark_eV": -4.0, "upper_mark_eV": -1.3}}, "states_at_the_fermi_level_per_eV_per_atom": 0.36, "mean_states_per_eV_per_atom_in_ranges_from_the_fermi_level": {"−1.5 to 0 eV": 0.26, "−0.3 to 0 eV": 0.4, "0 to 0.3 eV": 0.43, "0 to 1.5 eV": 0.43}, "shares_at_the_fermi_level_percent": {"Sr 4d": 43, "N 2p": 14, "Au 5d": 2, "Zn 3d": 1, "the rest": 40}, "states_at_the_fermi_level_per_eV_per_atom_of_its_element": {"Sr 4d": 0.39, "Au 5d": 0.037, "Zn 3d": 0.018, "N 2p": 0.25}}, "ground_state": {"method": "r²SCAN", "program": "our DFT code", "energy_above_hull_meV_per_atom": 65, "magnetic_order": "none"}, "notes_on_the_results": {"notes": ["Within 1.5 eV of the Fermi level the density of states, per eV and atom and averaged over about 0.1 eV, is highest (0.62) at +0.35 eV. It stays above half of that from −0.58 to +1.43 eV. Within 1.5 eV of the Fermi level it is lowest (0.049) at the lower end of that range.", "The rest of the states lies in shells that aren't named, such as most elements' outer s, or in no orbital, as between the atoms. At the Fermi level it is so large that the named shells are a poor description. Most metals' empty p shells aren't projected on, so their neighbours' counts and shares take in part of that weight."]}, "run_times": {"this_property": ["Our DFT code, r²SCAN single point with density of states, 2 runs (10 atoms, 225 k-points, 1,280-point k-mesh for the density of states): 36 to 46 s each on 16 vCPUs (AMD EPYC).", "Of these, the runs added for the analysis of the shells (methods run: r²SCAN) used 9.6 vCPU-minutes.", "Of these, the runs added for the analysis of the Fermi level (methods run: r²SCAN) used 12 vCPU-minutes.", "A calculation may also rest on runs that weren't added for it."]}}